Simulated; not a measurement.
{"formula": "Cs2CuCdCl6", "space_group": "I4/mmm", "property": "relaxed structure and formation energy", "method": {"name": "r²SCAN+U+rVV10 (U = 3 eV on Cu)", "program": "dft", "known_error": "On oxides, oxysalts and halides of mono- and divalent Cu in our tests, each left out of the fit of its elements' energies, it missed measured formation enthalpies by 0.02 eV per atom on average. Its competing phases and elements may have used any of our builds. Put on one zero, their energies agreed within 0.13 meV per atom in nine of ten, but about one magnetic run in fifty ended in another state."}, "notes": ["A learned potential took the relaxation's first steps, and DFT finished it. No distortion of lower symmetry was looked for, except any that an order of spins or orbitals brings, so the crystal may be unstable against one.", "The hull is built from a list of measured and predicted phases of these elements, in the same method. Most of those were relaxed by a learned potential and then loosely by DFT, which in a few left the potential's cell as it was.", "The energies of the metals with a U, and of O₂, F₂ and Cl₂, each have a shift that is fitted to measured formation enthalpies.", "A label such as Cl1 counts that element's sites, in the structure's order.", "The formation energy is relative to bcc Cs, Cu's fitted energy, hcp Cd and Cl₂'s fitted energy.", "Our list of phases has no other structure of this formula, so none was compared.", "Its gap is called direct or indirect in the zone of the magnetic cell, which is twice as large as the crystal's primitive cell and folds its bands.", "In our tests on five chlorides and bromides, the gap in r²SCAN with a U was up to 1.5 eV too narrow.", "r²SCAN+U+rVV10 can choose the wrong magnetic order, or give one to a crystal that really has none."], "caution": "Some of these results are doubtful; see the notes after them.", "structure": {"cell": {"a": 7.109, "c": 10.62}, "sites": [["Cs", "4d", 0, 0.5, 0.25], ["Cu", "2a", 0, 0, 0], ["Cd", "2b", 0, 0, 0.5], ["Cl", "4e", 0, 0, 0.2681], ["Cl", "8h", 0.2295, 0.2295, 0]], "relaxed_in": "r²SCAN+U+rVV10 (U = 3 eV on Cu)", "before_relaxation": {"source": "a calculated one from the Alexandria database", "space_group": "I4/mmm", "cell": {"a": 7.279, "c": 11.208}, "sites": [["Cs", "4d", 0, 0.5, 0.25], ["Cu", "2a", 0, 0, 0], ["Cd", "2b", 0, 0, 0.5], ["Cl", "4e", 0, 0, 0.2815], ["Cl", "8h", 0.2243, 0.2243, 0]]}}, "values": {"formation_energy_eV_per_atom": -1.595, "energy_above_hull_meV_per_atom": 17, "band_gap_eV": 1.12, "gap_is_direct": false, "least_direct_gap_eV": 1.34, "density_g_per_cm3": 4.05, "volume_Å3_per_atom": 26.83, "magnetic_order": "antiferromagnetic", "kind_of_order_is_decided_in_this_method": true, "net_moment_μB_per_formula_unit": 0.0, "dimensions_of_bonding": 3, "is_polar": false, "nearest_neighbours_Å": {"Cu–Cl": 2.31, "Cd–Cl": 2.46, "Cs–Cl": 3.56}, "neighbours": {"Cs": "12 Cl (4 at 3.56 and 8 at 3.66 Å) [CsCl₁₂ cuboctahedron]", "Cu": "6 Cl (4 at 2.31 and 2 at 2.85 Å) [CuCl₆ octahedron, uneven bonds]", "Cd": "6 Cl (2 at 2.46 and 4 at 2.72 Å) [CdCl₆ octahedron, uneven bonds]", "Cl1": "1 Cd at 2.46 Å, 1 Cu at 2.85 Å (Cd–Cl–Cu 180°) and 4 Cs at 3.56 Å", "Cl2": "1 Cu at 2.31 Å, 1 Cd at 2.72 Å (Cu–Cl–Cd 180°) and 4 Cs at 3.66 Å"}, "lowest_mixture_of_other_formulas": [{"formula": "CsCdCl3", "space_group": "P6_3/mmc", "share_of_atoms": 0.5, "formation_energy_eV_per_atom": -1.796, "structure_is_from": "the Materials Project"}, {"formula": "CsCuCl3", "space_group": "P6_122", "share_of_atoms": 0.5, "formation_energy_eV_per_atom": -1.427, "structure_is_from": "the Materials Project"}], "energy_above_that_mixture_meV_per_atom": 17}, "notes_on_the_results": {"notes": ["Through its 6 Cl, Cu shares corners with 6 Cd. Through its 6 Cl, Cd shares corners with 6 Cu. That count leaves out Cs.", "Occupations of the d shells' natural orbitals, out of 1 for each spin, with U = 3 eV on Cu: Cu, majority 1.00 × 3, 0.99 × 2 and minority 1.00 × 3, 0.99, 0.46.", "The electrons with a U may settle in several states, and this is the lowest that a search found in this cell."]}, "run_times": {"relaxation_and_ground_state": ["The learned potential PET-MAD, first guess at the structure, which DFT may not use (10 atoms): 12 s on 4 vCPUs (Intel Xeon).", "r²SCAN+U+rVV10 single point, 9 runs: from 10 s (10 atoms, 75 k-points, light settings) to 30 s (20 atoms, 32 k-points, spin-polarised, light settings) on 4 vCPUs (Intel Xeon), summing to 3.1 min.", "r²SCAN+U+rVV10 single point, 3 runs (20 atoms, spin-polarised): from 10 s (32 k-points, light settings) to 20 s (72 k-points) on 16 vCPUs (Intel Xeon), summing to 49 s.", "r²SCAN+U+rVV10 search for the lowest filling of the orbitals, 2 runs (spin-polarised, light settings): 25 s (10 atoms, 2×2×2 k-mesh) and 39 s (20 atoms, 4 k-points) on 4 vCPUs (Intel Xeon).", "r²SCAN+U+rVV10 relaxation (10 atoms, 75 k-points, spin-polarised, 6 steps): 13 s on 16 vCPUs (Intel Xeon).", "r²SCAN+U+rVV10 single point with band energies, 2 runs (20 atoms, 72 k-points, spin-polarised): 14 s (bands at 29 k-points) and 57 s (bands at 43 k-points) on 16 vCPUs.", "Together these used 53 vCPU-minutes."]}}